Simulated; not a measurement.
{"formula": "Ac2Mg6Si3", "space_group": "P-62m", "property": "electric field gradients and quadrupole couplings", "method": {"name": "r²SCAN", "program": "dft", "known_error": "In our tests on 74 crystals, 83 quadrupole couplings of various elements lay typically 10% from the measured ones, and within 25% four times in five, though small ones can be far off."}, "notes": ["The gradients are for atoms at rest. Vzz is the tensor's principal value of largest size. A coupling is the size of eQVzz/h, for the isotope's tabulated quadrupole moment Q (Stone, IAEA, INDC(NDS)-0833, 2021). A site's number counts its element's sites in the structure's order.", "We haven't compared a gradient at Ac with measurement, so the known error doesn't cover it.", "The values leave out spin–orbit coupling."], "caution": "Some of these results are doubtful; see the notes after them.", "values": {"sites": {"Ac": {"Vzz_1e21_V_per_m2": -11.6, "asymmetry": 0.0}, "Mg1": {"Vzz_1e21_V_per_m2": 0.4, "asymmetry": 0.53, "Vzz_axis": "at right angles to c", "isotope": "25Mg", "quadrupole_coupling_size_MHz": 1.91, "highest_NQR_line_MHz": 0.545}, "Mg2": {"Vzz_1e21_V_per_m2": -0.47, "asymmetry": 0.36, "Vzz_axis": "at right angles to c", "isotope": "25Mg", "quadrupole_coupling_size_MHz": 2.25, "highest_NQR_line_MHz": 0.659}, "Si": {"Vzz_1e21_V_per_m2": -0.92, "asymmetry": 0.9}}}, "structure": {"cell": {"a": 8.345, "c": 4.421}, "sites": [["Ac", "2c", "1/3", "2/3", 0], ["Mg", "3f", 0.203, 0, 0], ["Mg", "3g", 0.7071, 0, 0.5], ["Si", "3g", 0.3831, 0, 0.5]], "relaxed_in": "r²SCAN", "starting_structure": "a calculated one from the Alexandria database"}, "ground_state": {"method": "r²SCAN", "program": "dft", "energy_above_hull_meV_per_atom": 0, "magnetic_order": "none"}, "notes_on_the_results": {"notes": ["At Ac and Si, a coarser mesh of k-points may change the gradient by up to a quarter, or by 0.04 × 10²¹ V/m² where it is small.", "Where the asymmetry is near 1, Vzz's sign and axis say little."]}, "run_times": {"this_property": ["r²SCAN single point with electric field gradients (11 atoms, 960 k-points): 18 s on 16 vCPUs (Intel Xeon).", "r²SCAN single point with electric field gradients (11 atoms, 396 k-points): 31 s on 4 vCPUs (Intel Xeon).", "Together these used 6.9 vCPU-minutes."]}}